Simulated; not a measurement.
{"formula": "La6ScZn2", "space_group": "C2/m", "property": "relaxed structure and formation energy", "method": {"name": "r²SCAN", "program": "dft", "known_error": "On alloys and other crystals with few anions or none in our tests, it missed measured formation enthalpies by 0.05 eV per atom and volumes by 1.5% on average. Its competing phases and elements may have used any of our builds. Put on one zero, their energies agreed within 0.13 meV per atom in nine of ten, but about one magnetic run in fifty ended in another state."}, "notes": ["The hull is built from a list of measured and predicted phases of these elements, in the same method. Most of those were relaxed by a learned potential and then loosely by DFT, which in a few left the potential's cell as it was.", "In our tests the cohesive energies of 22 transition metals missed by 0.4 eV per atom on average, and a compound carries its elements' errors in proportion.", "The states at the Fermi level are averaged over about 0.1 eV.", "A label such as La1 counts that element's sites, in the structure's order.", "The formation energy is relative to double hcp La, hcp Sc (ferromagnetic in r²SCAN, unlike the real metal; the moments lower that metal by about 40 meV per Sc atom) and hcp Zn.", "Our list of phases has no other structure of this formula, so none was compared."], "caution": "Some of these results are doubtful; see the notes after them.", "values": {"formation_energy_eV_per_atom": -0.133, "energy_above_hull_meV_per_atom": 38, "cohesive_energy_eV_per_atom": 3.53, "band_gap_eV": 0.0, "states_at_fermi_level_per_eV_per_atom": 1.09, "unenhanced_sommerfeld_coefficient_mJ_per_K2_per_mol_of_atoms": 2.58, "density_g_per_cm3": 6.07, "volume_Å3_per_atom": 30.68, "magnetic_order": "ferrimagnetic", "kind_of_order_is_decided_in_this_method": false, "net_moment_μB_per_formula_unit": 0.35, "dimensions_of_bonding": 3, "is_polar": false, "nearest_neighbours_Å": {"Sc–Zn": 2.89, "La–Zn": 3.17, "La–La": 3.33}, "neighbours": {"La1": "2 Zn at 3.17 Å, 9 La at 3.33 to 3.87 Å and 1 Sc at 3.75 Å [distorted anticuboctahedron]", "La2": "10 La at 3.33 to 3.87 Å and 2 Zn at 3.50 Å [distorted anticuboctahedron]", "La3": "3 Zn (2 at 3.19 and 1 at 3.73 Å), 7 La at 3.35 to 3.72 Å and 2 Sc at 3.67 Å", "Sc": "4 Zn at 2.89 Å, 6 La (4 at 3.67 and 2 at 3.75 Å) and 2 Sc at 3.72 Å", "Zn": "2 Sc at 2.89 Å, 7 La at 3.17 to 3.73 Å and 2 Zn at 3.72 Å"}, "lowest_mixture_of_other_formulas": [{"formula": "La", "share_of_atoms": 0.444}, {"formula": "La2Zn", "space_group": "I4/mmm", "share_of_atoms": 0.333, "formation_energy_eV_per_atom": -0.242, "structure_is_by_analogy": true}, {"formula": "ScZn", "space_group": "Pm-3m", "share_of_atoms": 0.222, "formation_energy_eV_per_atom": -0.407, "structure_is_from": "the Materials Project"}], "energy_above_that_mixture_meV_per_atom": 38}, "structure": {"cell": {"a": 12.996, "b": 3.721, "c": 12.044, "beta": 108.52}, "sites": [["La", "4i", 0.0379, 0, 0.3221], ["La", "4i", 0.3079, 0, 0.3976], ["La", "4i", 0.3174, 0, 0.1227], ["Sc", "2a", 0, 0, 0], ["Zn", "4i", 0.3646, 0, 0.8328]], "relaxed_in": "r²SCAN", "before_relaxation": {"source": "a calculated one from the Alexandria database", "space_group": "C2/m", "cell": {"a": 12.927, "b": 3.73, "c": 12.011, "beta": 108.51}, "sites": [["La", "4i", 0.0336, 0, 0.3247], ["La", "4i", 0.3082, 0, 0.4003], ["La", "4i", 0.3177, 0, 0.1219], ["Sc", "2a", 0, 0, 0], ["Zn", "4i", 0.3642, 0, 0.8284]]}}, "notes_on_the_results": {"notes": ["DFT reaches this structure both by itself and after a learned potential has taken the relaxation's first steps. No distortion of lower symmetry was looked for, except any that an order of spins or orbitals brings, so the crystal may be unstable against one.", "The magnetic order is undecided, since a rougher run with opposed spins, which are slight within the atomic spheres, ended near or below parallel spins and wasn't followed up. DFT often gives a metal weak moments that the real one lacks, so this one's may not be real."]}, "run_times": {"relaxation_and_ground_state": ["The learned potential PET-MAD, first guess at the structure, which DFT may not use (9 atoms): 14 s on 4 vCPUs (AMD EPYC).", "r²SCAN single point, 3 runs (9 atoms): from 16 s (135 k-points, light settings) to 51 s (36 k-points, spin-polarised) on 4 vCPUs (AMD EPYC), summing to 1.9 min.", "r²SCAN single point, 12 runs (9 atoms): from 16 s (135 k-points, spin-polarised, light settings) to 80 s (400 k-points, spin-polarised) on 16 vCPUs (AMD EPYC), summing to 5.4 min.", "r²SCAN relaxation, 3 runs (9 atoms): from 12 s (80 k-points, 5 steps) to 71 s (144 k-points, spin-polarised, 7 steps) on 16 vCPUs (AMD EPYC), summing to 2.0 min.", "r²SCAN single point with band energies (9 atoms, 400 k-points, bands at 253 k-points, spin-polarised): 1.9 min on 16 vCPUs (AMD EPYC).", "Together these used 2.6 vCPU-hours."]}}